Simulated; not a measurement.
{"formula": "MgUF6", "space_group": "Fm-3m", "property": "orbital make-up of the electronic states", "method": {"name": "r²SCAN+U (U = 1 eV on uranium), with Löwdin's projections of the states", "program": "our DFT code", "known_error": "We haven't tested it with a U on an f shell, and without a U another choice of orbitals often changes a share by 10 to 60% of itself, and typically moves a centre by 0.1 eV, or by 0.3 for an early metal's d and 0.7 for a metal's p."}, "notes": ["Our DFT code projects the states on free atoms' orbitals, made orthogonal by Löwdin's method, and our own script averages over energy, so counts and shares are approximate.", "A shell's centre is the mean energy of the middle 80% of its filled states, over all its element's atoms, and its marks are the means around their 10% and 90% points. Its count includes its share of the bonds, so a formally empty shell has one too.", "What a shell has below the lowest energy that is counted, as in the 2s bands of N, O and F, is left out, so its count can be short.", "Energies are from the valence-band top, and states are counted down to −12 eV. A shell may have gaps between its marks, so its centre is a mean and needn't be a level. Weight in a distant band can pull a mark far out, and the centre too.", "The U lowers the filled states of the shell that it acts on and raises the empty ones, so these figures depend on its size.", "In reality the 5f states of U are much changed by spin–orbit coupling and by correlation, which are left out, so their figures are only a rough guide.", "The shares of the highest filled and the lowest empty state are means over any states that are degenerate with them. Those within 0.3 eV can differ, since a flatter band nearby can outweigh that state.", "The rest of the states lies in shells that aren't named, such as most elements' outer s, or in no orbital, as between the atoms. Most metals' empty p shells aren't projected on, so their neighbours' counts and shares take in part of that weight.", "The d shell of U is wide enough to take in part of the neighbours' states, so its weight in the filled states can be too high.", "The remaining notes are on the crystal's structure and ground state.", "The ground state's moments on uranium are the spins alone, without the orbital moments that spin–orbit coupling brings. The real moments on uranium, and their order, may be quite different, or they may vanish.", "In our tests on UO₂, CeO₂ and CeF₃, the gap in r²SCAN+U was about 1 to 3 eV too narrow (against the measured gaps in Chen and Kaltsoyannis, J. Phys. Chem. C 126, 11426, 2022; Lukens et al., Chemical Science, 2023; and Itoh et al., Journal of Luminescence, 2009).", "With spin–orbit coupling a gap in r²SCAN+U is usually too narrow, so it needn't be nearer the real one than the gap without.", "r²SCAN+U can choose the wrong magnetic order, or give one to a crystal that really has none."], "caution": "The crystal's structure or ground state is in some doubt; see the notes after the results.", "values": {"filled_shells": {"U 6d": {"electrons_per_atom": 1.1, "centre_eV": -5.61, "lower_mark_eV": -6.7, "upper_mark_eV": -4.8}, "U 5f": {"electrons_per_atom": 2.6, "centre_eV": -1.25, "lower_mark_eV": -5.2, "upper_mark_eV": 0.0}, "F 2p": {"electrons_per_atom": 5.6, "centre_eV": -4.96, "lower_mark_eV": -6.3, "upper_mark_eV": -4.1}}, "shares_within_0.3_eV_of_the_valence_band_top_percent": {"U 5f": 93, "F 2p": 6, "the rest": 1}, "shares_within_0.3_eV_of_the_conduction_band_bottom_percent": {"U 5f": 91, "F 2p": 7, "the rest": 2}, "shares_of_the_highest_filled_state_percent": {"U 5f": 91, "F 2p": 9, "the rest": 1}, "shares_of_the_lowest_empty_state_percent": {"U 5f": 91, "F 2p": 6, "the rest": 3}, "other_spins_edge_below_the_valence_band_top_eV": 3.93, "other_spins_edge_above_the_conduction_band_bottom_eV": 0.68, "top_and_bottom_have_opposite_spins": false}, "structure": {"cell": {"a": 8.339}, "sites": [["Mg", "4a", 0, 0, 0], ["U", "4b", 0.5, 0.5, 0.5], ["F", "24e", 0.2377, 0, 0]], "relaxed_in": "r²SCAN+U (U = 1 eV on uranium)", "starting_structure": "a calculated one from the Alexandria database"}, "ground_state": {"method": "r²SCAN+U", "program": "our DFT code", "energy_above_hull_meV_per_atom": 53, "magnetic_order": "ferromagnetic", "kind_of_order_is_decided_in_this_method": false}, "repeats": [{"of": "the analysis of the shells", "report": ["Our own script projected VASP's r²SCAN+U states of our DFT code's structure on free atoms' orbitals, made orthogonal by Löwdin's method, so counts and shares are approximate.", "VASP can't search for the lowest filling of the f orbitals, so it was started from the one that our DFT code found, and kept that.", "Filled states per atom, of the shells that this analysis covers, with their centre, and in brackets their mean energies around the 10% and the 90% mark: U 6d, 1.1 electrons at −5.67 eV (−6.75 to −4.86); U 5f, 2.6 electrons at −1.24 eV (−5.22 to −0.02); F 2p, 5.6 electrons at −5.03 eV (−6.42 to −4.16).", "Energies are from the valence-band top, and states are counted down to −12 eV. A shell may have gaps between its marks, and a little weight in a distant band can pull either one far out. The d shell of U is wide enough to take in part of its neighbours' states, so its count can be too high.", "In reality the 5f states of U are much changed by spin–orbit coupling and by correlation, which are left out, so their figures are only a rough guide.", "VASP's U acts on other orbitals than our DFT code's. In our tests on eleven crystals it gave the metal's d states 1 to 9 percentage points more of the valence edge, and in one the lowest empty state was another band's. It put the d states' centre up to 0.4 eV higher in the five where that was compared, and in two of those the anion's p centre 0.3 to 0.6 eV lower."]}, {"of": "the analysis of the band edges", "report": ["Our own script projected VASP's r²SCAN+U states of our DFT code's structure on free atoms' orbitals, made orthogonal by Löwdin's method, so counts and shares are approximate.", "VASP can't search for the lowest filling of the f orbitals, so it was started from the one that our DFT code found, and kept that.", "States within 0.3 eV of the valence-band top: 94% U 5f and 5% F 2p. The highest filled state itself is 91% U 5f and 8% F 2p.", "States within 0.3 eV of the conduction-band bottom: 91% U 5f and 7% F 2p. The lowest empty state itself is 91% U 5f, 6% F 2p and 3% in other orbitals.", "The analysis covers only U 6d, U 5f and F 2p, so any other shell, such as the s of Mg and U, counts among the other orbitals, however large its part.", "The other spin's edge lies 4.00 eV below the top and 0.76 eV above the bottom. The top and the bottom have the same spin.", "In reality the 5f states of U are much changed by spin–orbit coupling and by correlation, which are left out, so their figures are only a rough guide.", "VASP's U acts on other orbitals than our DFT code's. In our tests on eleven crystals it gave the metal's d states 1 to 9 percentage points more of the valence edge, and in one the lowest empty state was another band's. It put the d states' centre up to 0.4 eV higher in the five where that was compared, and in two of those the anion's p centre 0.3 to 0.6 eV lower."]}], "notes_on_the_results": {"notes": ["The remaining notes are on the crystal's structure and ground state.", "The magnetic order is undecided, since the lowest states are too close to rank with confidence.", "The gap depends on the order: in r²SCAN+U and on the same k-points, another state, with opposed spins and no net moment, has a gap that is 0.05 eV wider.", "An order of the f orbitals strains the crystal by up to 1.6% and shifts atoms by up to 0.02 Å, which is averaged out in the structure that is given.", "The electrons with a U may settle in several states, and this is the lowest that a search found in this cell. An order of f orbitals can distort a crystal far more here than it really does."]}, "run_times": {"this_property": ["Our DFT code, r²SCAN+U single point with density of states (8 atoms, 6×6×6 k-mesh, 12×12×12 k-mesh for the density of states, spin-polarised): 34 s on 16 vCPUs (Intel Xeon)."]}}